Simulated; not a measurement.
{"formula": "In2AlF6", "space_group": "C2/m", "property": "phonon spectrum", "method": {"name": "harmonic phonons by finite displacements in r²SCAN", "program": "Our DFT code for the forces and phonopy 4.13 for the interpolation, with our own scripts for the force constants and sums", "known_error": "In our tests of r²SCAN, 11 of 136 crystals with a measured structure had an imaginary mode, and in 7 crystals whose lowest mode was at 20i to 73i cm⁻¹, VASP's lay within 9 cm⁻¹ of it."}, "notes": ["The force constants are from frozen waves at 6 distinct wavevectors, on a superlattice that is at least 9 Å across. The softest waves were calculated again with more k-points.", "The electrons are smeared by 0.15 eV, which weakens any anomaly that comes from the Fermi surface.", "The zone's boundary is listed only where a wave doubles the cell.", "In a metal an imaginary mode can depend on the functional: in our test on a compound without moments, one of about 70i cm⁻¹ in r²SCAN was a real 75 in PBEsol.", "The k-points can move a metal's low modes far: in our tests a denser mesh raised one by half in one metal, and made a large imaginary one real in another.", "The dispersion's lines are in the reciprocal axes of the conventional cell, and run from Γ up to the wave that doubles the primitive cell. A point with * is interpolated, which is least sure for the lowest branches, and can make a real mode imaginary. On a superlattice under 10 Å across, a low mode with * can be off by half or more, as one was in our test of HfVGe.", "A negative frequency is an imaginary one.", "Wavevectors q are in the reciprocal axes of the conventional cell."], "caution": "Some of these results are doubtful; see the notes after them.", "values": {"has_imaginary_modes": true, "most_imaginary_frequency_cm-1": -41, "most_imaginary_at": "q = (0, 0, 1/2)", "highest_frequency_cm-1": 629, "optical_frequencies_at_gamma_cm-1": [81, 82, 109, 114, 122, 129, 154, 185, 189, 192, 227, 255, 290, 326, 346, 349, 393, 407, 446, 457, 544, 579, 604, 606], "frequencies_at_zone_boundary_cm-1": {"q = (0, 0, 1/2)": [-41, 49, 70, 70, 76, 88, 108, 124, 129, 177, 186, 192, 210, 218, 257, 290, 308, 332, 366, 377, 408, 423, 437, 584, 592, 599, 624], "q = (1/2, 1/2, 1/2)": [19, 47, 61, 74, 91, 99, 120, 126, 135, 176, 182, 194, 199, 219, 261, 285, 306, 325, 365, 393, 402, 438, 455, 560, 594, 598, 620], "q = (1, 0, 0)": [35, 55, 73, 103, 114, 123, 134, 137, 146, 156, 166, 196, 202, 216, 263, 270, 325, 340, 367, 386, 401, 422, 442, 587, 588, 594, 628], "q = (1, 0, 1/2)": [42, 55, 58, 85, 120, 121, 124, 124, 155, 160, 165, 170, 194, 229, 254, 284, 287, 329, 352, 410, 444, 445, 476, 547, 576, 597, 602], "q = (1/2, 1/2, 0)": [61, 70, 84, 88, 91, 115, 126, 127, 142, 155, 167, 200, 210, 229, 262, 282, 309, 338, 366, 403, 406, 417, 451, 559, 596, 597, 629]}, "dispersion_cm-1": {"(ζ, 0, 0)": {"ζ = 0": [0, 0, 0, 81, 82, 109, 113, 122, 129, 154, 185, 189, 192, 227, 255, 290, 326, 346, 349, 393, 407, 446, 457, 544, 579, 604, 606], "ζ = 1/2*": [35, 80, 80, 91, 96, 112, 115, 117, 139, 156, 159, 197, 207, 220, 262, 279, 319, 340, 367, 402, 410, 413, 446, 572, 588, 597, 622], "ζ = 1": [35, 55, 73, 103, 114, 123, 134, 137, 146, 156, 166, 196, 202, 216, 263, 270, 325, 340, 367, 386, 401, 422, 442, 587, 588, 594, 628]}, "(0, ζ, 0)": {"ζ = 0": [0, 0, 0, 81, 82, 109, 113, 122, 129, 154, 185, 189, 192, 227, 255, 290, 326, 346, 349, 393, 407, 446, 457, 544, 579, 604, 606], "ζ = 1/6*": [-6, 12, 37, 85, 88, 104, 117, 125, 130, 155, 181, 193, 196, 226, 255, 289, 325, 341, 354, 394, 408, 442, 454, 548, 582, 605, 606], "ζ = 1/2*": [22, 39, 83, 83, 109, 116, 127, 131, 144, 155, 174, 197, 211, 222, 257, 281, 318, 339, 368, 395, 410, 419, 444, 568, 592, 603, 614], "ζ = 1": [35, 55, 73, 103, 114, 123, 134, 137, 146, 156, 166, 196, 202, 216, 263, 270, 325, 340, 367, 386, 401, 422, 442, 587, 588, 594, 628]}, "(0, 0, ζ)": {"ζ = 0": [0, 0, 0, 81, 82, 109, 113, 122, 129, 154, 185, 189, 192, 227, 255, 290, 326, 346, 349, 393, 407, 446, 457, 544, 579, 604, 606], "ζ = 1/4*": [33, 43, 54, 69, 81, 106, 107, 117, 141, 171, 180, 190, 195, 215, 256, 300, 310, 333, 356, 399, 411, 425, 443, 568, 585, 603, 613], "ζ = 1/2": [-41, 49, 70, 70, 76, 88, 108, 124, 129, 177, 186, 192, 210, 218, 257, 290, 308, 332, 366, 377, 408, 423, 437, 584, 592, 599, 624]}}, "density_of_states": {"bin_width_cm-1": 40, "percent_of_modes": [3, 8, 13, 11, 11, 6, 4, 7, 5, 5, 9, 4, 0, 1, 8, 6], "percent_imaginary": 0.3}, "mean_frequency_cm-1": null, "zero_point_energy_meV_per_atom": null, "vibrational_entropy_J_per_K_mol_atoms": null, "isochoric_heat_capacity_J_per_K_mol_atoms": null}, "structure": {"cell": {"a": 7.872, "b": 7.199, "c": 4.757, "beta": 112.81}, "sites": [["In", "4i", 0.3719, 0, 0.66], ["Al", "2a", 0, 0, 0], ["F", "4i", 0.1404, 0, 0.7802], ["F", "8j", 0.1515, 0.1711, 0.2526]], "relaxed_in": "r²SCAN", "starting_structure": "a calculated one from the Alexandria database"}, "ground_state": {"method": "r²SCAN", "program": "our DFT code", "energy_above_hull_meV_per_atom": 17, "magnetic_order": "none"}, "notes_on_the_results": {"notes": ["There are imaginary modes at 1 of the 6 wavevectors that were calculated. The lowest calculated mode is 41i cm⁻¹ at q = (0, 0, 1/2). It has 92% of its kinetic energy on F. F moves furthest. So the crystal, as calculated, would distort at 0 K, unless zero-point motion prevents it. Heat can make such a structure stable, which harmonic phonons can't show.", "The sums over the modes don't count as values, since they need every mode to be real. With every imaginary mode, which is 0.3% of all, taken as a real one of the same size, the sums over the zone give a mean frequency of 274 cm⁻¹, a zero-point energy of 50.9 meV per atom, and at 298 K an entropy of 26.9 and a heat capacity of 20.9 J/(K·mol of atoms). The lowest gap in the spectrum runs from 229 to 252 cm⁻¹.", "It's calculated as a metal, without LO–TO splitting, so if the real crystal has a gap, the top of each band of modes may be too low.", "The remaining notes are on the crystal's structure and ground state.", "In our runs, under 1% of the halogen-rich crystals that began from a measured structure were metals without moments. So the real crystal may distort, split its valences or take moments, and have a gap, though HSE06 seldom opened one in such a metal's own structure."]}, "run_times": {"this_property": ["Our DFT code, r²SCAN single point (9 atoms, 480 k-points): 29 s on 4 vCPUs (AMD EPYC).", "Our DFT code, r²SCAN single point, 100 runs: from 12 s (9 atoms, 480 k-points) to 64 s (18 atoms, 560 k-points) on 16 vCPUs, summing to 45 min.", "phonopy, phonon spectrum and thermal properties from given force constants (9 atoms): 2 s on 4 vCPUs (AMD EPYC).", "phonopy, phonon density of states from given force constants (9 atoms): 2 s on 4 vCPUs (AMD EPYC).", "phonopy, phonon dispersion from given force constants (9 atoms): 2 s on 4 vCPUs (AMD EPYC).", "Together these used 12 vCPU-hours."]}}